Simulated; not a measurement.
{"formula": "CrRh5Ga4", "space_group": "Pmmm", "property": "magnetic ground state among collinear orders", "method": {"name": "r²SCAN", "program": "dft", "known_error": "On metals of V to Ni other than oxides and halides in our tests, it told rightly whether a magnet has a net moment or is an antiferromagnet in 82 of 96, made strong magnets' net moments 14% too large on average, and gave moments to 13 of 22 that have no magnetic order. Its competing phases and elements may have used any of our builds. Put on one zero, their energies agreed within 0.13 meV per atom in nine of ten, but about one magnetic run in fifty ended in another state."}, "notes": ["The moments are spins alone, and a site's is that within a sphere whose radius is about 0.4 of its atom's shortest bond.", "r²SCAN puts the magnetic metals Cr, Fe and Co too low in energy beside many of their compounds, so one that has been made can seem unstable, most of all where that element is among its competing phases.", "Plain r²SCAN's moments in the antiferromagnetic metals that we tested were about right where the measured ones are large, but 1 to 2 μB too high where those are about 2 μB or less. Plain r²SCAN also gives moments, small or large, to many metals that have no magnetic order."], "caution": "Some of these results are doubtful; see the notes after them.", "structure": {"cell": {"a": 2.977, "b": 5.985, "c": 15.282}, "sites": [["Cr", "2m", 0, 0.2313, 0], ["Rh", "1d", 0.5, 0, 0.5], ["Rh", "1h", 0.5, 0.5, 0.5], ["Rh", "2s", 0.5, 0, 0.1141], ["Rh", "2s", 0.5, 0, 0.3053], ["Rh", "2t", 0.5, 0.5, 0.1023], ["Rh", "2t", 0.5, 0.5, 0.3032], ["Ga", "4u", 0, 0.2497, 0.4006], ["Ga", "4u", 0, 0.2568, 0.2005]], "relaxed_in": "r²SCAN", "starting_structure": "a calculated one from the Alexandria database"}, "values": {"magnetic_order": "antiferromagnetic", "kind_of_order_is_decided_in_this_method": true, "net_moment_μB_per_formula_unit": 0.0, "site_moments_μB": {"Cr": [3.13, -3.13]}, "list_of_orders": [{"order": "spins opposed in half of the Cr–Cr pairs at 3.01 Å and all at 14.99 Å", "energy_meV_per_magnetic_atom": -60}, {"order": "spins opposed in half of the Cr–Cr pairs at 3.01 Å and none at 14.99 Å", "energy_meV_per_magnetic_atom": -59}, {"order": "the ground state's order (spins opposed in 3/4 of the Cr–Cr pairs at 3.01 Å and none at 14.99 Å)", "energy_meV_per_magnetic_atom": -55}, {"order": "spins opposed in half of the Cr–Cr pairs at 3.01 Å and half at 14.99 Å", "energy_meV_per_magnetic_atom": -52}, {"order": "spins opposed in all of the Cr–Cr pairs at 3.01 Å and all at 14.99 Å", "energy_meV_per_magnetic_atom": -41}, {"order": "parallel spins", "energy_meV_per_magnetic_atom": 0}]}, "ground_state": {"method": "r²SCAN", "program": "dft", "energy_above_hull_meV_per_atom": 32}, "notes_on_the_results": {"notes": ["By their coarse meshes of k-points, the list's energies can be several meV off.", "The crystal's relaxation began in space group P4/mmm with 10 atoms in the primitive cell, and didn't keep that symmetry.", "Spins are opposed in all of the Cr–Cr pairs at 2.77 Å and in all at 2.98 Å. The spins form (110) layers 1.2 to 1.4 Å apart, two up and two down. In the usual tetragonal axes of the undistorted crystal, they are (210) layers.", "This is the lowest state found from 11 collinear starts. The list's distances and energies, per Cr, are from rougher runs with fewer k-points, on the structure relaxed from parallel spins. With the two compared states relaxed and with the full k-points, this state lies 103 meV per Cr below parallel spins. The order that is lowest in the list ends 29 meV per Cr above this one. The list leaves out further states, from −39 up.", "By our own fit to the orders' energies, the couplings compete. So a non-collinear order, which this search leaves out, may be lower."]}}